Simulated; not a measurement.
{"formula": "AcPdI", "space_group": "R-3m", "property": "relaxed structure and formation energy", "method": {"name": "r²SCAN+rVV10", "program": "dft", "known_error": "On layered crystals in our tests, it missed measured formation enthalpies by 0.08 eV per atom and volumes by 1.9% on average."}, "notes": ["A learned potential took the relaxation's first steps, and DFT finished it. No distortion of lower symmetry was looked for, except any that an order of spins or orbitals brings, so the crystal may be unstable against one.", "The values with spin–orbit coupling rest on a further run, with no atom moved. All the others leave it out.", "The hull is built from a list of measured and predicted phases of these elements, in the same method. Most of those were relaxed by a learned potential and then loosely by DFT, which in a few left the potential's cell as it was.", "In our tests the cohesive energies of 22 transition metals missed by 0.4 eV per atom on average, and a compound carries its elements' errors in proportion.", "The formation energy is relative to fcc Pd (ferromagnetic in r²SCAN+rVV10, unlike the real metal; the moments lower that metal by about 10 meV per Pd atom), fcc Ac and solid I₂.", "Actinium has no stable isotope, so this crystal is radioactive."], "caution": "Some of these results are doubtful; see the notes after them.", "structure": {"cell": {"a": 4.539, "c": 35.253}, "sites": [["Pd", "6c", 0, 0, 0.1582], ["Ac", "6c", 0, 0, 0.4441], ["I", "6c", 0, 0, 0.2857]], "relaxed_in": "r²SCAN+rVV10", "before_relaxation": {"source": "a calculated one from the Alexandria database", "space_group": "R-3m", "cell": {"a": 4.602, "c": 37.095}, "sites": [["Pd", "6c", 0, 0, 0.1591], ["Ac", "6c", 0, 0, 0.4471], ["I", "6c", 0, 0, 0.2794]]}}, "values": {"formation_energy_eV_per_atom": -1.26, "energy_above_hull_meV_per_atom": 22, "cohesive_energy_eV_per_atom": 4.51, "band_gap_eV": 0.45, "gap_is_direct": false, "least_direct_gap_eV": 0.57, "density_g_per_cm3": 7.29, "volume_Å3_per_atom": 34.94, "magnetic_order": "none", "formation_energy_with_spin_orbit_eV_per_atom": -1.253, "band_gap_with_spin_orbit_eV": 0.45, "least_direct_gap_with_spin_orbit_eV": 0.57, "dimensions_of_bonding": 2, "is_polar": false, "nearest_neighbours_Å": {"Pd–Pd": 2.69, "Pd–Ac": 3.11, "Ac–I": 3.44}, "neighbours": {"Pd": "3 Pd at 2.69 Å and 6 Ac (3 at 3.11 and 3 at 3.46 Å)", "Ac": "6 Pd (3 at 3.11 and 3 at 3.46 Å), 3 I at 3.44 Å and 1 Ac at 3.94 Å", "I": "3 Ac at 3.44 Å [IAc₃ trigonal pyramid]"}, "lowest_mixture_of_other_formulas": [{"formula": "AcI3", "space_group": "P6_3/m", "share_of_atoms": 0.444, "formation_energy_eV_per_atom": -1.845, "structure_is_by_analogy": true}, {"formula": "Ac3Pd5", "space_group": "P-62m", "share_of_atoms": 0.444, "formation_energy_eV_per_atom": -0.835, "structure_is_by_analogy": true}, {"formula": "AcPd", "space_group": "Cmcm", "share_of_atoms": 0.111, "formation_energy_eV_per_atom": -0.816, "structure_is_by_analogy": true}], "energy_above_that_mixture_meV_per_atom": 22}, "notes_on_the_results": {"notes": ["With a gap as narrow as this crystal's, r²SCAN+rVV10 can put the wrong valley lowest, as it does in Ge.", "Through its 3 I, Ac shares corners with 6 Ac (Ac–I–Ac 83°). That count leaves out Pd.", "The strongest bonds, judged by their lengths, form layers, and the shortest contact between those is I–I at 4.26 Å.", "Another structure of this formula, one built by analogy with a form of AcPtI, in space group P-3m1, lies 1 meV per atom below the crystal, which counts as a tie, and has nearly the same volume.", "No moments survive from a start with parallel spins.", "The band gap is indirect, from a point near k = (0.04, 0.27, 1.11) to the zone-boundary point k = (0.5, 0, 0.5). The least direct gap lies at a point near k = (0, 0.32, 0.44). Here k is in the reciprocal axes of the conventional cell.", "In r²SCAN+rVV10, a gap as narrow as this crystal's is often half the real one, or less."]}, "run_times": {"relaxation_and_ground_state": ["The learned potential PET-MAD, first guess at the structure, which DFT may not use (6 atoms): 15 s on 4 vCPUs (AMD EPYC).", "r²SCAN+rVV10 single point, 3 runs (6 atoms): from 16 s (64 k-points) to 70 s (49 k-points, spin-polarised) on 4 vCPUs (Intel Xeon), summing to 1.9 min.", "r²SCAN+rVV10 relaxation (6 atoms, 100 k-points, 10 steps): 2.4 min on 4 vCPUs (Intel Xeon).", "r²SCAN+rVV10 relaxation (6 atoms, 242 k-points, 4 steps): 41 s on 16 vCPUs (Intel Xeon).", "r²SCAN+rVV10 single point with band energies, 2 runs (6 atoms, 121 k-points): 25 s (bands at 42 k-points) and 32 s (bands at 90 k-points) on 4 vCPUs (Intel Xeon).", "r²SCAN+rVV10+SOC single point with band energies (6 atoms, 64 k-points, bands at 12 k-points): 61 s on 16 vCPUs (Intel Xeon).", "Together these used 49 vCPU-minutes."]}}